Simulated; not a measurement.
{"material": "amorphous Si₆₂Al₂₀K₁₃Zr₅ oxide", "family": "silicate glasses and oxynitrides", "design": {"base": "Si", "second": "Al", "second_percent": 20, "third": "K", "third_percent": 13, "fourth": "Zr", "fourth_percent": 5, "nitrogen": 0}, "nominal_atomic_percent": {"Al": 7.39, "K": 4.81, "O": 63.03, "Si": 22.92, "Zr": 1.85}, "method": "One cell of this glass, which learned potentials quenched from the melt and DFT then relaxed. One cell's values scatter about the glass's. Springs kept the hot anions from pairing. So fast a quench leaves more disorder than a real glass has, and the composition may really crystallise or unmix. VASP then calculated the cells in r²SCAN+rVV10 at one k-point, without spin. A cell counts as relaxed if no force is over 0.15 eV/Å. A learned potential proposes how the ions follow a strain or a field, and directions in which it slides are pinned. That can leave one cell's modulus a fifth too high. The moduli are Voigt's averages, an upper bound. Neighbours are counted within 1.32 times the cation's usual distance to its three nearest anions, and their means are over the cations. The mean bond length averages each kind of bond's median. The formation energy is from the elements' crystals and molecules, whose runs had their own cutoff and k-meshes, with no correction. The electrons' responses are plain r²SCAN's. The spectrum is of independent electrons on a finer mesh, with the empty bands raised by HSE06's shift. Tauc's line is fitted where α is 30,000 to 100,000 per cm, and no gap is given where it ends well below the cells' lowest transitions. The index is at 633 nm, from ε∞ in a finite field, with that spectrum's dispersion.", "check_against_measurements": {"summary": "Against measurements on dense films and bulk glasses of oxides and oxynitrides, this method's mean error, and its root-mean-square error in a change, were: density 1% low and 5% (45 cases); Young's modulus 18% low and 21% (29 cases); index 1% high and 3% (34 cases); dielectric constant κ 3% low and 37% (76 cases); Tauc gap 13% low and 23% (31 cases, and 1 with no value). Over amorphous materials of all sorts, they were 1% high and 2% for 50 bond lengths, and 1% high and 13% for 53 coordination numbers. No formation energy or thermal conductivity was compared.", "properties": {"density": {"bar": "met", "least_change_taken_as_resolved": "12%"}, "Young's modulus": {"bar": "missed, with an error in a change of 21% (23% among films), against a bar of 11% and 64% for predicting no change", "least_change_taken_as_resolved": "26%"}, "refractive index": {"bar": "missed, with an error in a change of 4.1% among films, against a bar of 3.5% and 19% for predicting no change", "least_change_taken_as_resolved": "7%"}, "dielectric constant κ": {"bar": "missed, with an error in a change of 37% (45% among films), against a bar of 15% and 90% for predicting no change", "least_change_taken_as_resolved": "57%"}, "Tauc gap": {"bar": "missed, with an error in a change of 23%, against a bar of 9% and 39% for predicting no change", "least_change_taken_as_resolved": "26%"}, "mean bond length": {"bar": "missed, with an error in a change of 2.7% among films, against a bar of 2% and 22% for predicting no change", "least_change_taken_as_resolved": "4%"}, "mean coordination number": {"bar": "missed, with an error in a change of 13% (15% among films), against a bar of 10% and 69% for predicting no change", "least_change_taken_as_resolved": "17%"}}}, "atoms_in_the_cell": {"Al": 7, "K": 5, "O": 63, "Si": 23, "Zr": 2}, "density_g_per_cm3": 2.419, "youngs_modulus_gpa": 62.272, "mean_coordination": 4.784, "mean_bond_length_angstrom": 2.043, "formation_energy_ev_per_atom": -3.031, "static_dielectric_constant": 5.26, "refractive_index": 1.504, "tauc_gap_ev": 6.049, "bulk_modulus_gpa": 30.0, "shear_modulus_gpa": 26.98, "electronic_dielectric_constant": 2.233, "hse06_gap_between_levels_at_gamma_ev": 5.985, "failures": [], "structure_from_the_learned_potential": {"cubic_cell_side_angstrom": 11.56, "positions_angstrom": {"Al": [[8.123, 11.273, 3.7], [9.315, 11.184, 6.745], [1.703, 10.115, 0.376], [6.393, 11.473, 0.338], [0.197, 9.075, 7.43], [3.964, 2.117, 11.184], [1.267, 7.724, 4.378]], "K": [[4.159, 9.352, 9.556], [8.987, 6.299, 9.523], [5.879, 0.34, 5.889], [0.606, 0.409, 8.91], [0.106, 4.291, 3.312]], "O": [[0.538, 7.542, 2.813], [7.872, 0.764, 0.541], [5.758, 10.744, 1.824], [9.771, 2.317, 3.053], [11.502, 7.506, 0.078], [4.699, 0.537, 0.106], [3.378, 0.394, 2.479], [6.066, 4.836, 8.884], [10.525, 0.787, 0.465], [10.268, 5.842, 5.607], [2.528, 8.789, 4.793], [0.168, 7.925, 6.016], [0.128, 2.021, 5.153], [9.07, 7.668, 7.173], [3.357, 11.166, 5.842], [2.131, 1.935, 7.248], [2.664, 2.401, 3.865], [8.696, 3.606, 7.288], [7.865, 7.929, 0.021], [9.77, 3.802, 0.347], [11.142, 4.858, 9.935], [8.837, 1.013, 7.679], [6.178, 3.77, 6.454], [5.979, 7.727, 4.989], [8.599, 7.758, 4.627], [9.736, 8.153, 1.898], [7.155, 7.816, 2.542], [3.214, 1.916, 9.627], [9.327, 11.111, 2.419], [1.293, 6.018, 4.975], [9.194, 10.185, 11.425], [6.623, 10.191, 10.724], [11.375, 8.204, 8.94], [7.333, 1.273, 3.585], [5.29, 3.166, 10.878], [10.771, 10.468, 7.27], [4.28, 8.79, 6.728], [4.879, 6.126, 6.87], [7.663, 3.469, 2.004], [9.352, 11.545, 4.999], [8.589, 5.853, 1.437], [1.588, 6.524, 9.818], [8.083, 3.549, 4.631], [7.919, 10.125, 6.945], [6.515, 7.992, 7.634], [3.987, 3.722, 7.699], [0.437, 5.661, 7.568], [0.352, 9.733, 1.397], [8.364, 8.873, 9.271], [3.087, 2.602, 1.07], [1.705, 9.123, 10.501], [1.5, 0.242, 11.464], [1.813, 3.976, 8.992], [7.317, 2.551, 9.266], [1.001, 11.335, 4.327], [0.916, 1.608, 2.081], [3.348, 9.883, 0.892], [7.14, 9.947, 4.164], [1.882, 9.578, 7.34], [7.756, 5.715, 6.072], [9.933, 2.621, 9.454], [7.475, 4.544, 11.044], [0.423, 2.648, 11.147]], "Si": [[8.33, 4.37, 0.855], [6.482, 3.732, 10.032], [0.729, 7.882, 10.228], [2.805, 2.844, 8.385], [8.343, 7.45, 1.506], [0.2, 6.272, 6.117], [4.24, 11.075, 1.443], [8.695, 2.403, 8.404], [0.48, 1.307, 0.511], [7.982, 9.338, 10.76], [5.388, 7.635, 6.499], [2.955, 9.613, 6.116], [5.255, 4.661, 7.472], [11.333, 8.242, 1.566], [7.952, 8.748, 7.72], [2.596, 1.817, 2.373], [10.681, 3.458, 10.621], [7.723, 4.098, 6.078], [9.22, 11.496, 0.842], [8.211, 2.606, 3.296], [0.908, 5.27, 9.065], [7.172, 8.357, 4.073], [8.951, 6.764, 5.826]], "Zr": [[2.0, 1.159, 5.352], [10.929, 0.776, 3.894]]}}, "structure_relaxed_by_dft": {"cubic_cell_side_angstrom": 11.509, "positions_angstrom": {"Al": [[8.053, 11.233, 3.663], [9.257, 11.163, 6.691], [1.708, 10.09, 0.383], [6.364, 11.427, 0.287], [0.133, 9.008, 7.362], [3.931, 2.101, 11.145], [1.267, 7.695, 4.344]], "K": [[4.206, 8.789, 9.707], [8.904, 6.235, 9.388], [5.85, 0.388, 5.963], [0.868, 0.17, 8.884], [0.075, 4.276, 3.256]], "O": [[0.524, 7.526, 2.788], [7.837, 0.787, 0.476], [5.772, 10.671, 1.779], [9.724, 2.291, 2.987], [11.427, 7.51, 0.07], [4.669, 0.527, 0.105], [3.371, 0.36, 2.47], [6.013, 4.821, 8.844], [10.504, 0.789, 0.447], [10.211, 5.801, 5.519], [2.536, 8.742, 4.777], [0.14, 7.883, 5.936], [0.109, 2.013, 5.086], [9.054, 7.662, 7.079], [3.32, 11.113, 5.89], [2.011, 1.944, 7.255], [2.69, 2.363, 3.889], [8.692, 3.655, 7.292], [7.835, 7.88, 11.491], [9.726, 3.796, 0.348], [11.103, 4.865, 9.891], [8.76, 1.048, 7.598], [6.181, 3.715, 6.421], [5.909, 7.684, 4.942], [8.529, 7.72, 4.544], [9.662, 8.171, 1.892], [7.063, 7.794, 2.482], [3.172, 1.901, 9.595], [9.252, 11.068, 2.377], [1.306, 5.981, 4.926], [9.168, 10.146, 11.337], [6.589, 10.131, 10.636], [11.258, 8.164, 8.881], [7.271, 1.283, 3.558], [5.252, 3.154, 10.84], [10.698, 10.427, 7.222], [4.237, 8.71, 6.749], [4.836, 6.061, 6.817], [7.606, 3.476, 2.0], [9.294, 11.498, 4.947], [8.572, 5.843, 1.461], [1.588, 6.564, 9.75], [8.112, 3.528, 4.622], [7.855, 10.104, 6.89], [6.5, 7.922, 7.577], [3.984, 3.622, 7.623], [0.414, 5.646, 7.517], [0.342, 9.735, 1.395], [8.348, 8.825, 9.191], [3.092, 2.599, 1.097], [1.645, 9.154, 10.423], [1.554, 0.276, 11.449], [1.871, 4.037, 8.967], [7.298, 2.558, 9.242], [0.987, 11.249, 4.332], [0.921, 1.599, 2.105], [3.348, 9.793, 0.886], [7.067, 9.912, 4.132], [1.824, 9.483, 7.316], [7.704, 5.706, 6.029], [9.916, 2.603, 9.422], [7.428, 4.566, 11.001], [0.456, 2.68, 11.131]], "Si": [[8.29, 4.373, 0.857], [6.445, 3.728, 9.999], [0.683, 7.893, 10.165], [2.767, 2.832, 8.356], [8.29, 7.433, 1.485], [0.192, 6.226, 6.05], [4.241, 10.996, 1.431], [8.675, 2.417, 8.374], [0.501, 1.325, 0.522], [7.959, 9.292, 10.675], [5.349, 7.573, 6.461], [2.929, 9.549, 6.125], [5.229, 4.598, 7.419], [11.259, 8.245, 1.558], [7.919, 8.717, 7.646], [2.608, 1.795, 2.39], [10.655, 3.459, 10.58], [7.719, 4.088, 6.055], [9.18, 11.463, 0.801], [8.173, 2.599, 3.273], [0.913, 5.29, 9.015], [7.091, 8.326, 4.018], [8.906, 6.74, 5.746]], "Zr": [[1.961, 1.153, 5.359], [10.878, 0.744, 3.829]]}}, "run_times": ["melt and quench on the learned potential PET-MAD-S 1.6 (with VASP's single points, to correct its pressure), 6 runs (100 to 102 atoms): 4,226 to 6,558 s each on 4 vCPUs (AMD EPYC, Intel Xeon).", "r²SCAN+rVV10 relaxation in VASP, 6 runs (100 to 102 atoms): 405 to 2,077 s each on 16 vCPUs (AMD EPYC, Intel Xeon).", "r²SCAN response to a field in VASP, 4 runs (100 to 101 atoms): 1,666 to 2,738 s each on 16 vCPUs (AMD EPYC).", "r²SCAN response to a field in VASP (again, by damped steps, as the Born charges had missed their sum rule), 3 runs (100 to 101 atoms): 1,513 to 2,654 s each on 16 vCPUs (AMD EPYC).", "r²SCAN+rVV10 force constants in VASP, 4 runs (100 to 101 atoms): 605 to 906 s each on 16 vCPUs (AMD EPYC, Intel Xeon).", "r²SCAN+rVV10 elastic constants in VASP, 6 runs (100 to 102 atoms): 653 to 1,604 s each on 16 vCPUs (AMD EPYC, Intel Xeon).", "HSE06 levels in VASP, 4 runs (100 to 101 atoms): 148 to 185 s each on 16 vCPUs (AMD EPYC, Intel Xeon).", "r²SCAN optical spectrum in VASP, 4 runs (100 to 101 atoms): 419 to 691 s each on 16 vCPUs (AMD EPYC, Intel Xeon)."]}